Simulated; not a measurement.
{"formula": "ScInS3", "space_group": "Cmc2_1", "property": "phonon spectrum", "method": {"name": "harmonic phonons by finite displacements in r²SCAN+rVV10", "program": "The DFT code for the forces and phonopy 4.13 for the interpolation, with our own scripts for the force constants and sums", "known_error": "In our tests of r²SCAN on insulators without moments, the highest optical frequency at Γ, without any longitudinal shift, was typically 1.3% from the measured one (91 crystals) and the entropy at 298 K 1.2% (62), with nine in ten within about 6 and 4%, but one soft polar mode was 30% too low."}, "notes": ["The force constants are from frozen waves at 12 distinct wavevectors, on a superlattice that is at least 12 Å across.", "The LO–TO splitting is from Born charges and ε∞ found by perturbation theory with r²SCAN.", "The optical frequencies at Γ are without the shift of the longitudinal modes.", "The sums over the modes are given whether or not the crystal survives to each temperature, and leave out anharmonicity and thermal expansion.", "An instability between the calculated wavevectors could be missed, as could a weak one to a uniform strain.", "The Debye temperature is that of a Debye spectrum with the same mean frequency, and can lie far from the usual one, which rests on the sound waves.", "The dispersion's lines are in the reciprocal axes of the conventional cell, and run from Γ up to the wave that doubles the primitive cell. A point with * is interpolated, which is least sure for the lowest branches, and can make a real mode imaginary. At ζ = 0 the longitudinal modes have their shift for that direction.", "Wavevectors q are in the reciprocal axes of the conventional cell. After ≡ comes the shortest equivalent one.", "The remaining notes are on the crystal's structure and ground state.", "The gap in r²SCAN+rVV10 is typically 20 to 30% too narrow, by our tests."], "caution": "Some of these results are doubtful; see the notes after them.", "structure": {"cell": {"a": 3.87, "b": 19.009, "c": 6.332}, "sites": [["Sc", "4a", 0, 0.1698, 0], ["In", "4a", 0, 0.3897, 0.0615], ["S", "4a", 0, 0.0602, 0.7466], ["S", "4a", 0, 0.2738, 0.2669], ["S", "4a", 0, 0.3924, 0.682]], "relaxed_in": "r²SCAN+rVV10", "starting_structure": "a calculated one from the Alexandria database"}, "values": {"has_imaginary_modes": false, "highest_frequency_cm-1": 406, "optical_frequencies_at_gamma_cm-1": [46, 48, 58, 86, 88, 95, 124, 144, 182, 190, 192, 206, 228, 240, 249, 252, 253, 262, 264, 306, 307, 316, 317, 321, 336, 368, 372], "highest_longitudinal_frequency_at_gamma_cm-1": 406, "frequencies_at_zone_boundary_cm-1": {"q = (1, 0, 0) ≡ (0, 1, 0)": [17, 25, 39, 44, 53, 55, 86, 91, 95, 127, 138, 172, 189, 192, 213, 232, 244, 252, 252, 252, 263, 265, 304, 311, 316, 316, 322, 368, 372, 379], "q = (0, 0, 1/2)": [45, 45, 50, 50, 87, 87, 89, 89, 105, 105, 161, 161, 191, 191, 226, 226, 233, 233, 255, 255, 268, 268, 315, 315, 316, 316, 325, 325, 395, 395], "q = (1, 0, 1/2) ≡ (0, 1, 1/2)": [50, 50, 51, 51, 87, 87, 89, 89, 102, 102, 168, 168, 191, 191, 226, 226, 233, 233, 255, 255, 262, 262, 315, 315, 316, 316, 327, 327, 392, 392], "q = (1/2, 1/2, 0)": [52, 56, 94, 94, 107, 108, 108, 110, 139, 140, 161, 162, 218, 221, 228, 228, 240, 242, 261, 265, 271, 271, 303, 303, 305, 308, 350, 353, 367, 369], "q = (1/2, 1/2, 1/2)": [57, 57, 74, 74, 88, 88, 119, 119, 141, 141, 155, 155, 207, 207, 222, 222, 242, 242, 274, 274, 280, 280, 306, 306, 309, 309, 345, 345, 356, 356]}, "dispersion_cm-1": {"(ζ, 0, 0)": {"ζ = 0": [0, 0, 0, 46, 48, 58, 87, 88, 95, 124, 144, 182, 192, 199, 206, 228, 240, 249, 253, 262, 264, 303, 306, 307, 316, 321, 336, 368, 372, 375], "ζ = 1/2*": [52, 56, 94, 94, 107, 108, 108, 110, 139, 140, 161, 163, 218, 221, 228, 228, 241, 241, 261, 265, 271, 271, 303, 303, 305, 308, 350, 353, 367, 369], "ζ = 1": [17, 25, 39, 44, 53, 55, 86, 91, 95, 127, 138, 172, 189, 192, 213, 232, 244, 252, 252, 252, 263, 265, 304, 311, 316, 316, 322, 368, 372, 379]}, "(0, ζ, 0)": {"ζ = 0": [0, 0, 0, 46, 48, 58, 86, 92, 95, 124, 144, 183, 190, 192, 206, 228, 246, 251, 253, 253, 262, 265, 307, 310, 316, 317, 321, 368, 372, 380], "ζ = 1/2*": [12, 21, 27, 45, 49, 57, 85, 91, 95, 126, 141, 177, 188, 193, 210, 230, 245, 252, 252, 253, 263, 265, 306, 310, 315, 318, 322, 368, 372, 379], "ζ = 1": [17, 25, 39, 44, 53, 55, 86, 91, 95, 127, 138, 172, 189, 192, 213, 232, 244, 252, 252, 252, 263, 265, 304, 311, 316, 316, 322, 368, 372, 379]}, "(0, 0, ζ)": {"ζ = 0": [0, 0, 0, 46, 48, 58, 86, 88, 95, 124, 144, 182, 190, 192, 207, 240, 243, 249, 251, 253, 264, 300, 306, 312, 316, 317, 334, 336, 368, 406], "ζ = 1/4*": [29, 32, 43, 52, 70, 72, 87, 93, 96, 116, 139, 180, 190, 192, 215, 230, 238, 244, 253, 254, 269, 287, 304, 315, 316, 316, 329, 331, 381, 403], "ζ = 1/2": [45, 45, 50, 50, 87, 87, 89, 89, 105, 105, 161, 161, 191, 191, 226, 226, 233, 233, 255, 255, 268, 268, 315, 315, 316, 316, 325, 325, 395, 395]}}, "density_of_states": {"bin_width_cm-1": 25, "percent_of_modes": [0, 4, 7, 10, 7, 5, 5, 5, 6, 12, 7, 6, 12, 6, 6, 2, 0]}, "mean_frequency_cm-1": 209, "mean_frequency_by_element_cm-1": {"Sc": 199, "In": 123, "S": 241}, "debye_temperature_of_the_mean_frequency_K": 400, "widest_gap_cm-1": 0, "zero_point_energy_meV_per_atom": 38.8, "vibrational_free_energy_meV_per_atom": {"50 K": 38, "100 K": 35, "200 K": 18, "298 K": -8, "600 K": -131, "1000 K": -352}, "vibrational_entropy_J_per_K_mol_atoms": {"50 K": 3.5, "100 K": 9.8, "200 K": 21.5, "298 K": 30.1, "600 K": 46.6, "1000 K": 59.2}, "isochoric_heat_capacity_J_per_K_mol_atoms": {"50 K": 6.0, "100 K": 13.0, "200 K": 20.2, "298 K": 22.6, "600 K": 24.3, "1000 K": 24.7}, "isochoric_specific_heat_at_298_K_J_per_g_K": 0.441, "mean_on_site_force_constant_N_per_m": {"Sc": 124, "In": 168, "S": 125}, "rms_displacement_along_one_axis_at_298_K_Å": {"Sc": 0.102, "In": 0.118, "S": 0.107}, "rms_displacement_along_one_axis_at_0_K_Å": {"Sc": 0.049, "In": 0.043, "S": 0.053}, "rms_displacement_by_axis_at_298_K_Å": {"Sc": {"a": 0.097, "b": 0.111, "c": 0.098}, "In": {"a": 0.1, "b": 0.15, "c": 0.097}, "S": {"a": 0.101, "b": 0.115, "c": 0.103}}}, "ground_state": {"method": "r²SCAN+rVV10", "program": "dft", "energy_above_hull_meV_per_atom": 52, "magnetic_order": "none"}, "notes_on_the_results": {"notes": ["The zone's boundary is listed only where a wave doubles the cell. The softest mode there has 45% of its kinetic energy on In, 37% on S and 18% on Sc, and moves the atoms mostly along c.", "The spectrum has no gap wider than 6 cm⁻¹.", "The displacements are rough, since they rest on long waves that slide layers, chains or molecules past one another."]}, "run_times": {"this_property": ["r²SCAN+rVV10 single point (10 atoms, 192 k-points): 21 s on 4 vCPUs (AMD EPYC).", "r²SCAN+rVV10 single point, 150 runs: from 7 s (10 atoms, 192 k-points) to 5.5 min (60 atoms, 32 k-points) on 16 vCPUs, summing to 2.3 h.", "r²SCAN DFPT permittivity and Born charges with their ground state (10 atoms, 60 k-points, further k-points of its own for the field's response): 79 s on 4 vCPUs (Intel Xeon Platinum 8375C).", "phonopy, phonon spectrum and thermal properties from given force constants (10 atoms): 3 s on 4 vCPUs (AMD EPYC).", "phonopy, phonon density of states from given force constants (10 atoms): 1 s on 4 vCPUs (AMD EPYC).", "phonopy, phonon dispersion from given force constants (10 atoms): 1 s on 4 vCPUs (AMD EPYC).", "Together these used 36 vCPU-hours."]}}